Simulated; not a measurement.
{"formula": "Cu(CO)(HSO4)", "space_group": "P2_1/c", "property": "refractive index and optical absorption", "method": {"name": "r²SCAN+rVV10 by independent particles, moved to HSE06's gap, without excitons, local fields, phonons or spin–orbit coupling", "program": "dft", "known_error": "In our tests on 54 crystals with direct gaps over 1.2 eV, it missed the refractive index measured below the gap by 3% on average, while Abbe numbers were about a quarter too high, and absorption near the edge was often only half the measured."}, "notes": ["Local fields would lower the index and the absorption most for light polarised perpendicular to its chains.", "Coordinates of k are in the reciprocal axes of the conventional cell.", "The remaining notes are on the crystal's structure and ground state.", "r²SCAN binds monovalent Cu in oxides too weakly against divalent Cu and the metal, by about 0.1 eV for each Cu atom in our test against measurement. So it makes Cu₂O unstable against CuO and Cu, though the real one is stable.", "r²SCAN+rVV10 puts Cu's and Ag's filled d levels too high, so such a compound's gap is typically 0.8 to 1.5 eV too narrow, and can close."], "structure": {"cell": {"a": 8.06, "b": 4.781, "c": 11.845, "beta": 96.59}, "sites": [["Cu", "4e", 0.2489, 0.2447, 0.4588], ["H", "4e", 0.3898, 0.6425, 0.2937], ["C", "4e", 0.084, 0.0642, 0.3803], ["S", "4e", 0.3794, 0.747, 0.1184], ["O", "4e", 0.0175, 0.0722, 0.6659], ["O", "4e", 0.2482, 0.608, 0.5464], ["O", "4e", 0.3278, 0.7216, 0.7403], ["O", "4e", 0.3889, 0.0507, 0.5929], ["O", "4e", 0.4553, 0.1186, 0.88]], "relaxed_in": "r²SCAN+rVV10", "starting_structure": "a calculated one from the Open Quantum Materials Database"}, "values": {"refractive_index_at_long_wavelengths": 1.64, "electronic_permittivity": 2.7, "refractive_index_at_589_nm": 1.67, "refractive_index_at_589_nm_by_polarisation": {"at 30° from c": 1.55, "along b": 1.65, "at 37° from a": 1.79}, "birefringence_at_long_wavelengths": 0.214, "birefringence_at_589_nm": 0.235, "abbe_number": 38, "onset_of_direct_absorption_at_1_per_μm_eV": 5.27, "onset_above_band_gap_eV": 0.19, "onset_of_direct_absorption_at_10_per_μm_eV": 5.43, "direct_absorption_at_589_nm_per_μm": 0, "efficiency_of_an_ideal_solar_cell_0.5_μm_thick_by_direct_absorption_percent": 0.0}, "ground_state": {"method": "r²SCAN+rVV10", "program": "dft", "energy_above_hull_meV_per_atom": 146, "magnetic_order": "none"}, "notes_on_the_results": {"notes": ["Every transition is moved up by 1.48 eV, which makes the least direct gap 5.25 eV, as in HSE06. The band gap in HSE06 is 5.07 eV, and without phonons nothing is absorbed between the two.", "The transition across r²SCAN+rVV10's least direct gap, at a point near k = (0.5, 0.2, 0), is weak: its Kane energy 2|p|²/m is 0.01 eV, as a mean over polarisations. No transition at that point up to 3.0 eV higher has a mean Kane energy of 1 eV.", "The polarisations' onsets lie close together: their spread, from where one reaches 1 per μm to where all do, is 0.06 eV.", "Up to 12 eV, the mean ε₂, smoothed by 0.1 eV, has peaks of 4.0 at 6.3 eV, 0.53 at 7.8 eV, 1.4 at 10.2 eV and 3.7 at 11.5 eV.", "The onsets share the error of HSE06's gap. In our tests on crystals other than halides to which it gave 4 to 6 eV, HSE06 missed 14 measured band gaps by 0.4 eV on average, nearly always too narrow, and 28 edges of absorption by as much, either way."]}, "run_times": {"this_property": ["HSE06 single point with band energies (36 atoms, 18 k-points, bands at 7 k-points): 34 s on 16 vCPUs (AMD EPYC).", "r²SCAN+rVV10 single point with independent-particle optics (36 atoms, 36 k-points, 18-point k-mesh for the optics, 221 bands, k·p interpolation between the k-points): 31 s on 16 vCPUs (AMD EPYC).", "r²SCAN+rVV10 single point with independent-particle optics (36 atoms, 36 k-points, 1 k-point for the optics, 60 empty bands): 25 s on 16 vCPUs (AMD EPYC).", "Together these used 24 vCPU-minutes."]}}